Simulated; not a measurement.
{"formula": "Y2Cu3Sn6", "space_group": "I4mm", "property": "Mössbauer parameters", "of": {"nucleus": "119Sn"}, "method": {"name": "r²SCAN", "program": "dft", "known_error": "In our tests its isomer shifts missed 27 measured ones by 0.12 mm/s on average, and its splittings were typically a quarter off, and too large for tin(II)."}, "notes": ["The parameters are for atoms at rest. Velocities are for the γ ray of 23.87 keV. The splitting has the sign of eQVzz, for the excited level's tabulated quadrupole moment Q of −132 mb (Stone, IAEA, INDC(NDS)-0833, 2021). A site's number counts its element's sites in the structure's order.", "The isomer shift is against CaSnO₃ or SnO₂, from the density at the nucleus by a straight line that is fitted to the measured shifts of 27 sites. How well it ranks similar crystals hasn't been tested.", "Spin–orbit coupling is left out, which can move the gradients at and beside Sn. In our tests it moved some heavy elements' by next to nothing, and Bi's in Bi₂Se₃ by over half.", "Where the asymmetry is near 1, the signs and Vzz's axis say little.", "The remaining notes are on the crystal's structure and ground state.", "r²SCAN puts grey tin, the reference for Sn, about 0.1 eV per atom too far below white tin, the metal (against the real difference in Mehl et al., arXiv:2010.07168). So a metal's formation energy can be about 0.1 eV too high for each Sn atom, as our fit to measured intermetallics also finds, with a wide scatter. That changes its energy above the hull only where elemental Sn is a competing phase."], "structure": {"cell": {"a": 4.401, "c": 25.454}, "sites": [["Y", "2a", 0, 0, 0], ["Y", "2a", 0, 0, 0.3153], ["Cu", "2a", 0, 0, 0.5535], ["Cu", "4b", 0, 0.5, 0.4037], ["Sn", "2a", 0, 0, 0.4565], ["Sn", "2a", 0, 0, 0.8461], ["Sn", "4b", 0, 0.5, 0.1071], ["Sn", "4b", 0, 0.5, 0.2209]], "relaxed_in": "r²SCAN", "starting_structure": "a guess, made by putting other elements into another crystal's structure, and relaxing or resizing it with learned potentials"}, "values": {"sites": {"Sn1": {"isomer_shift_mm_per_s": 1.61, "quadrupole_splitting_mm_per_s": 0.08, "Vzz_1e21_V_per_m2": -0.96, "asymmetry": 0, "Vzz_axis": "along c (towards a neighbouring Cu)"}, "Sn2": {"isomer_shift_mm_per_s": 1.9, "quadrupole_splitting_mm_per_s": -0.91, "Vzz_1e21_V_per_m2": 10.9, "asymmetry": 0, "Vzz_axis": "along c"}, "Sn3": {"isomer_shift_mm_per_s": 2.06, "quadrupole_splitting_mm_per_s": 0.96, "Vzz_1e21_V_per_m2": 9.99, "asymmetry": 1.0}, "Sn4": {"isomer_shift_mm_per_s": 2.24, "quadrupole_splitting_mm_per_s": -0.61, "Vzz_1e21_V_per_m2": 7.36, "asymmetry": 0.1, "Vzz_axis": "at right angles to c"}}, "mean_isomer_shift_mm_per_s": 2.02}, "ground_state": {"method": "r²SCAN", "program": "dft", "energy_above_hull_meV_per_atom": 36, "magnetic_order": "none"}, "notes_on_the_results": {"notes": ["At Sn1, a coarser mesh of k-points changes the quadrupole splitting by 0.01 mm/s.", "At Sn3 the asymmetry is so near 1 that the quadrupole splitting and Vzz have no sign.", "By Löwdin's projections, Sn2's valence shell holds 1.46 s and 3.20 p electrons, of which the p orbital along the axis of Vzz holds 0.99 electrons, and the two across it 1.10 each on average; Sn3's valence shell holds 1.45 s and 2.77 p electrons, of which the p orbital along the axis of Vzz holds 0.85 electrons, and the two across it 0.96 each on average; Sn4's valence shell holds 1.46 s and 2.58 p electrons, of which the p orbital along the axis of Vzz holds 0.81 electrons, and the two across it 0.88 each on average. These counts move charge from anions to cations, so they compare only between sites with like neighbours, and to about 0.03 electron. In our tests an imbalance of under 0.2 electron followed the gradient poorly. In a few test crystals an s electron was worth about +3.6 mm/s of shift, and a p electron −0.4."]}, "run_times": {"this_property": ["r²SCAN single point with electric field gradients (11 atoms, 800 k-points): 17 s on 16 vCPUs (AMD EPYC).", "r²SCAN single point with electric field gradients (11 atoms, 400 k-points): 33 s on 4 vCPUs (AMD EPYC).", "r²SCAN single point (11 atoms, 400 k-points): 55 s on 4 vCPUs (AMD EPYC).", "Together these used 10 vCPU-minutes."]}}